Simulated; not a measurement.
{"formula": "TaNbMn", "space_group": "I4mm", "property": "optical response and colour of a metal", "method": {"name": "r²SCAN", "program": "dft", "known_error": "In our tests on 21 metals, its reflectance near 633 nm missed the measured one by 4 percentage points in the median, but by 19 to 28 in copper, TiN and AuAl₂, and in an earlier test by 38 in VN."}, "notes": ["The spectrum is that of independent particles, without local fields or spin–orbit coupling. The free electrons' damping isn't calculated, but taken as 0.1 eV. The transitions between bands are smeared by 0.1 eV, and their lifetimes, which would smooth peaks and dips, are left out.", "A reflectance is a flat surface's at normal incidence, and the colour is that of its mirror reflection in daylight. They and ε are means over polarisations. The film is free-standing and has that mean ε, and the sunlight is AM1.5G. The sphere is far smaller than the wavelength, and a value for a range is a mean over photon energy.", "The lowest plasmon is taken as the first energy at which ε₁ rises through zero with an ε₂ under 2, or under 5 if that zero is sharp. The strongest peak of energy loss can lie far higher. Over 8 eV ε₁ often grazes zero, so the plasmon can be many eV wide, and another zero could have counted. Its energy hasn't been tested against measurement."], "values": {"unscreened_plasma_energy_of_free_electrons_eV": 5.37, "least_unscreened_plasma_energy_over_polarisations_eV": 4.16, "polarisation_of_plasmon_and_onset": "across c", "lowest_plasmon_eV": 10.62, "interband_onset_eV": null, "reflectance_percent": {"450 nm": 63, "550 nm": 62, "633 nm": 61, "650 nm": 61}, "permittivity_at_633_nm": {"ε1": 8.8, "ε2": 39}, "interband_ε2": {"0.5 eV": 44, "0.75 eV": 36, "1 eV": 25, "1.25 eV": 28, "1.5 eV": 34, "2 eV": 39, "3 eV": 24, "5 eV": 16}, "colour_CIELAB": {"L*": 83, "a*": -1, "b*": 0, "C*": 1}, "sunlight_absorbed_by_an_opaque_piece_percent": 38, "daylight_through_a_10_nm_film_percent": 10, "width_of_hyperbolic_range_eV": 0.0, "absorption_of_a_small_sphere_in_water_um2_per_um3": {"400 to 700 nm": 8.0, "700 to 1350 nm": 3.6}, "mean_interband_ε2_from_800_to_2500_nm": 33}, "structure": {"cell": {"a": 3.097, "c": 9.726}, "sites": [["Ta", "2a", 0, 0, 0], ["Nb", "2a", 0, 0, 0.31], ["Mn", "2a", 0, 0, 0.6541]], "relaxed_in": "r²SCAN", "starting_structure": "a calculated one from the Alexandria database"}, "ground_state": {"method": "r²SCAN", "program": "dft", "energy_above_hull_meV_per_atom": 83, "magnetic_order": "none"}, "notes_on_the_results": {"notes": ["The free electrons' plasma energy is 5.37 eV (5.9 across c and 4.2 along c). The plasmon is given for light polarised across c, where the crystal conducts best. That polarisation's ε₁ first rises through zero at 0.99 eV, but with an ε₂ of 24 that is too damped to count as a plasmon. The lowest zero that is sharp, or has little loss, is the plasmon at 10.62 eV.", "Up to 8 eV, the mean ε₂ of the transitions between bands has local peaks of 48 at 0.6 eV and 39 at 1.9 eV. For light polarised across c, the ε₂ of the transitions between bands is already over 1 at 0.3 eV, the lowest energy that is looked at, so no onset is given. A clear window, in which it stays under 1 just above the plasmon, is looked for only where the plasmon lies under 5 eV.", "Between 0.5 and 5 eV, a small sphere of it in water absorbs with its most prominent peak at 3.92 eV, where its cross-section for each volume is 33 μm² per μm³ and ε is −2.9 + 12i. The sphere's plasmon needs ε₁ near −3.5 and a small ε₂.", "From 0.44 eV to 0.65 eV, ε₁ is negative for one polarisation and positive for another. But to count as hyperbolic it has to be larger in size than ε₂ in both, and no such range is 0.05 eV wide. Within that stretch it comes nearest at 0.52 eV, where ε is −87 + 58i across c and 21 + 81i along c."]}, "run_times": {"this_property": ["r²SCAN single point with independent-particle optics (3 atoms, 1,200 k-points, 300-point k-mesh for the optics, 51 bands, k·p interpolation between the k-points): 27 s on 4 vCPUs (Intel Xeon)."]}}